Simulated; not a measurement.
{"formula": "MoSe2", "space_group": "P6_3/mmc", "property": "a dopant's or impurity's charge states, levels and formation energy", "of": {"defect": "interstitial Na"}, "series": ["Guests between the atoms in MoSe2 (P6_3/mmc)", "Na between the atoms in different crystals"], "results": {"r²SCAN+rVV10": {"method": {"name": "r²SCAN+rVV10 supercell at one k-point, searched from several starting structures in PBEsol, corrected for its size, and set against HSE06's band edges, with the energies of the states that are stable or nearly so from a larger supercell of 114 atoms at four k-points", "program": "VASP 6.6.1 for the supercells and the alignment of the band edges, and our DFT code for the host's permittivities, gap in HSE06 and competing phases, with our own scripts for the search, the relaxations and the size correction", "known_error": "As it's run here, against 10 measured levels of interstitials (all in Si or Ge), this method was 0.08 eV off on average, or 7% of the gap (18% at worst), where guessing mid-gap is 27% off. Any that it didn't find in the gap (2) count as at its edge. That passed our mark. The tests of the method as it's run here weren't blind: the calculation, and our rules for which values count, were refined after results on those cases had been seen, though nothing was fitted to them. Formation energies were checked only for 8 interstitial 3d metals in Si, and were 0.43 eV (16%) from measured ones on average, and mostly too low.", "formation_energies": "They are VASP's, all raised by 0.01 eV, which is our DFT code's difference from it on single points at a charge of +1, each with its own elements. That is because VASP's PAW files here are lighter."}, "values": {"host_band_gap_in_HSE06_eV": 1.39, "stable_charges": [1, 0], "transition_levels": [{"charges": "+1/0", "rests_on": "a hydrogen-like model with r²SCAN's band mass", "above_valence_band_eV": 1.34, "below_conduction_band_eV": 0.05, "kind": "shallow donor"}], "formation_energy_with_fermi_level_at_valence_band_top_eV": {"+1": 0.42, "0": 1.75}, "formation_energy_with_fermi_level_in_mid_gap_eV": 1.11, "growth_for_these_energies": {"favours_the_defect": "most", "chemical_potentials_from_elements_at_0_K_eV": {"Na": -1.39}, "in_equilibrium_with": ["solid Na₂Mo₃Se₄ from our own calculations", "solid Na₂Se from the Materials Project"]}}, "bader_charges": {"method": "Bader's partition of r²SCAN+rVV10's density in our DFT code, on VASP's structures and spins, in units of e. They are usually much smaller than formal charges.", "by_the_cell's_charge": {"+1": {"guest": 0.83, "nearest_neighbours": [{"element": "Se", "count": 6, "mean_charge": -0.64, "in_the_perfect_crystal": -0.53}]}}}, "second_code": {"method": "Our DFT code repeated the stable states in r²SCAN+rVV10 as single points on VASP's structures and spins, with its own PAW files and its own energies of the elements. It then searched each for a lower electronic state, with the spin free and the atoms held. The structures, the band edges, any change in a larger supercell and any hydrogen-like estimate are taken from the first calculation, so those aren't checked.", "formation_energy_from_the_elements_in_mid_gap": {"VASP_eV": -0.29, "dft_eV": -0.27, "difference_as_percent": 4.9}, "search_by_charge": {"+1": "It found no state more than 0.05 eV lower."}}}, "HSE06": {"method": {"name": "HSE06 supercell at one k-point, with the atoms relaxed from where r²SCAN+rVV10 left them after a search in PBEsol, and corrected for its size, with r²SCAN+rVV10's changes of energy in a larger supercell of 114 atoms at four k-points", "program": "Our DFT code, after the semilocal runs in VASP 6.6.1, with our own scripts for the search, the relaxations and the size correction", "known_error": "As it's run here, against 9 measured levels of interstitials (all in Si or Ge), this method was 0.13 eV off on average, or 12% of the gap (28% at worst), where guessing mid-gap is 26% off. Any that it didn't find in the gap (2) count as at its edge. That missed our pass mark, since it lacked over a fifth of the levels. It gave no value for 1 more. The tests of the method as it's run here weren't blind: the calculation, and our rules for which values count, were refined after results on those cases had been seen, though nothing was fitted to them."}, "values": {"host_band_gap_eV": 1.41, "stable_charges": [1, 0], "transition_levels": [{"charges": "+1/0", "rests_on": "a hydrogen-like model with r²SCAN's band mass", "above_valence_band_eV": 1.36, "below_conduction_band_eV": 0.05, "kind": "shallow donor"}]}}, "DD-RSH-CAM": {"method": {"name": "DD-RSH-CAM supercell at one k-point, with the atoms relaxed from where r²SCAN+rVV10 left them after a search in PBEsol, and corrected for its size, with r²SCAN+rVV10's changes of energy in a larger supercell of 114 atoms at four k-points", "program": "Our DFT code, after the semilocal runs in VASP 6.6.1, with our own scripts for the search, the relaxations and the size correction", "known_error": "As it's run here, against 9 measured levels of interstitials (all in Si or Ge), this method was 0.23 eV off on average, or 20% of the gap (54% at worst), and mostly too high, where guessing mid-gap is 26% off. Any that it didn't find in the gap (2) count as at its edge. That missed our pass mark, since it lacked over a fifth of the levels. It gave no value for 1 more. The tests of the method as it's run here weren't blind: the calculation, and our rules for which values count, were refined after results on those cases had been seen, though nothing was fitted to them."}, "values": {"host_band_gap_eV": 1.38, "stable_charges": [1, 0], "transition_levels": [{"charges": "+1/0", "rests_on": "a hydrogen-like model with r²SCAN's band mass", "above_valence_band_eV": 1.33, "below_conduction_band_eV": 0.05, "kind": "shallow donor"}]}}}, "agreement": "The functionals r²SCAN+rVV10, HSE06 and DD-RSH-CAM agree that this defect can turn positive (a donor level), and that it is stable at a charge of +1 and 0. A level counts here however deep it is, and needn't dope the crystal. The one level that can be compared is (+1/0): r²SCAN+rVV10, HSE06 and DD-RSH-CAM make it shallow by the same hydrogen-like model, and differ by under 1% of the gap. These results aren't independent: the hybrids start from r²SCAN+rVV10's structures and spins, or from each other's, and try no other charge, and r²SCAN+rVV10 takes HSE06's band edges.", "formation_energy_from_the_elements_in_mid_gap": {"about": "The guest comes from its element at 0 K, and any atom that it replaces returns to its own, so no compound limits their chemical potentials. The Fermi level is in the middle of HSE06's gap, and each method has its own lowest charge there. The elements have r²SCAN's structures and magnetic orders in each method, but for weak moments and moves worth under 0.05 eV, and any change that r²SCAN found in a larger supercell is added in each. Unless it's noted otherwise, the r²SCAN and rev-vdW-DF2 values are VASP's, shifted by our DFT code's difference from it on single points in r²SCAN. The HSE06 value comes from the same code and supercells as its levels, with no dispersion forces. The rev-vdW-DF2 value comes from single points in VASP on r²SCAN's structures and spins, at each charge within 0.5 eV of the lowest in r²SCAN. HSE06's and rev-vdW-DF2's formation energies haven't been checked against measurements.", "r²SCAN+rVV10": {"program": "VASP, shifted towards our DFT code", "charge": 1, "energy_eV": -0.27}, "HSE06": {"program": "our DFT code", "charge": 1, "energy_eV": -0.02, "by_charge_with_fermi_level_at_valence_band_top_eV": {"+1": -0.72}}, "rev-vdW-DF2": {"program": "VASP, shifted towards our DFT code", "charge": 1, "energy_eV": 0.03}, "agreement": {"on_the_sign": "too near zero to tell", "spread_eV": 0.3, "spread_as_percent_of_the_mean_size": 281}}, "explaining_quantities": {"about": "These are for the first supercell, and the charges that came out stable, except those whose energy is only an estimate. Each functional relaxes from the last one's structure, and stops once it's predicted to gain under 8 meV more (16 in r²SCAN, after its first step), so distances may be a few hundredths of an Å off its own minimum, or still the last one's. One k-point can split bonds that should be equal, by as much as 6% for a soft centre in a narrow gap, and so a splitting of that size doesn't show a real distortion. A guest's move off its site may be false too. Orbitals are Kohn–Sham ones at the supercell's one k-point, which misses the band edges, and count from that functional's own valence-band top with no correction for the cell's charge, so they aren't transition levels. The nearest atoms needn't all be bonded.", "host_band_edges_on_r²SCAN+rVV10's_structure_with_the_mean_potentials_aligned": {"r²SCAN+rVV10": {"valence_band_top_eV": 0.0, "conduction_band_bottom_eV": 0.98}, "HSE06": {"valence_band_top_eV": -0.24, "conduction_band_bottom_eV": 1.15}}, "host_static_permittivity_in_r²SCAN_principal_values": [6.8, 16.4, 16.4], "r²SCAN+rVV10": {"moments_and_shares": "within VASP's atomic spheres", "by_charge": {"+1": {"nearest_atoms_Å": {"Se": [2.65, 2.65, 2.65, 2.65, 2.65, 2.66]}, "largest_move_of_a_host_atom_Å": 0.17, "the_cell's_moment_μB": 0, "highest_filled_orbital": {"eV": -0.19, "percent_on_the_guest": 0}, "lowest_empty_orbital": {"eV": 1.23, "percent_on_the_guest": 0}}}}, "HSE06": {"moments_and_shares": "Hirshfeld's and Voronoi's, in our DFT code", "by_charge": {"+1": {"no_atom_moved_in_this_functional": true, "nearest_atoms_Å": {"Se": [2.66, 2.66, 2.66, 2.66, 2.67, 2.67]}, "largest_move_of_a_host_atom_Å": 0.17, "the_cell's_moment_μB": 0, "highest_filled_orbital": {"eV": -0.21, "percent_on_the_guest": 0}, "lowest_empty_orbital": {"eV": 1.68, "percent_on_the_guest": 1}}}}, "DD-RSH-CAM": {"moments_and_shares": "Hirshfeld's and Voronoi's, in our DFT code", "by_charge": {"+1": {"no_atom_moved_in_this_functional": true, "nearest_atoms_Å": {"Se": [2.66, 2.66, 2.66, 2.66, 2.67, 2.67]}, "largest_move_of_a_host_atom_Å": 0.17, "the_cell's_moment_μB": 0, "highest_filled_orbital": {"eV": -0.19, "percent_on_the_guest": 0}, "lowest_empty_orbital": {"eV": 1.66, "percent_on_the_guest": 1}}}}}, "structure": {"host": {"relaxed_in": "r²SCAN+rVV10", "relaxed_by": "our DFT code", "cell": {"a": 3.305, "c": 13.093}, "sites": [["Mo", "2c", "1/3", "2/3", 0.25], ["Se", "4f", "1/3", "2/3", 0.6234]], "starting_structure": "a calculated one from the Materials Project"}, "defect_in_r²SCAN+rVV10": {"supercell_vectors_Å": [[9.916, 0.0, 0.0], [4.958, 8.588, 0.0], [0.0, 0.0, 13.093]], "the_16_nearest_atoms_from_the_guest_by_charge_Å": {"+1": [["Se", 0.0, 1.97, -1.77], ["Se", -0.01, -1.97, 1.77], ["Se", 1.7, -0.99, -1.77], ["Se", 1.71, 0.99, 1.77], ["Se", -1.71, 0.98, 1.77], ["Se", -1.71, -0.99, -1.77], ["Mo", 1.66, -0.96, 3.39], ["Mo", -0.01, 1.92, 3.39], ["Mo", 0.0, -1.92, -3.39], ["Mo", -1.66, 0.96, -3.39], ["Mo", 1.66, 0.96, -3.39], ["Mo", -1.67, -0.96, 3.39], ["Se", 3.3, 1.9, -1.71], ["Se", 3.3, -1.91, 1.71], ["Se", -3.31, 1.9, -1.71], ["Se", 0.0, 3.82, 1.71]]}}}, "notes": {"on all the methods": ["Charges from +1 to −1 were calculated, in a supercell of 54 atoms whose images lie 9.9 Å apart. There, at one mean-value k-point, away from Γ, VASP relaxed twelve defect structures with PBEsol, and then, with r²SCAN+rVV10, the best at each charge that the defect held. A relaxation stops, often at its first step in the second functional, once it is predicted to gain under 4 meV more in the first or 8 meV in the second (16 after its first step), and that gain is counted. One that runs out of steps may have up to 50 meV left. The size correction (after Kumagai and Oba) uses a static permittivity of 6.8 to 16.4 by axis. That correction takes the crystal as uniform, and served for the search's comparisons of sites, structures and spins in PBEsol and r²SCAN+rVV10, and for relaxation energies. For the formation energies and levels it was then replaced, in each functional and supercell, by a like correction for a Gaussian charge in a stack of dielectric slabs, one for each layer, with 0.6 Å of vacuum between them and the same overall permittivities. That includes a dipole across the nearest gap between layers, whose size was matched to the far atoms' potentials. None of the tests against measurements used the slabs. Of the structures in PBEsol, 4 began from random places, at a charge of +1. Where PBEsol left other forms near the best there, the lowest few were relaxed in r²SCAN+rVV10 too. That stage found no clearly lower state that is counted.", "Each layer's mean position in its plane was held, since in a supercell one defect can make whole layers slide, as it couldn't in a large crystal.", "Only its likeliest places and some random ones were calculated, so a lower one may have been missed.", "A guest that takes a host atom's site, and leaves that atom between the others, can count as this defect too, but the search often misses such forms. The values aren't compared with those of the two as separate defects, which may cost less.", "Only the nearest neighbours are listed, so longer bonds may be left out.", "Every value leaves out spin–orbit coupling, which in r²SCAN+rVV10 hardly changes the host's gap.", "The host was relaxed with its symmetry kept. On a coarser k-mesh that both codes took, VASP's gap with the supercell's PAW files differs from our DFT code's in HSE06 by −0.001 eV (−0.1%), and in DD-RSH-CAM by +0.014 eV (+1.0%).", "DD-RSH-CAM's share of exact exchange comes from the electronic permittivity in r²SCAN, and wasn't made self-consistent. Fitted to the screening in the random-phase approximation on r²SCAN's bands, its inverse range is 1.35 Å⁻¹.", "The search can still miss a lower structure. In 91 settled defects of a random sample, twelve further random starting structures at each charge that they held lowered the least energy at some Fermi level by over 0.1 eV in 11, in r²SCAN's first supercell. The median of those falls was 0.4 eV (17% of the gap), and the largest 1.9 eV. Counting unstable charges too, 27 of 424 states fell by over 0.1 eV. This record's values include no such further random structures.", "To scale any error here, 0.1 eV is 7.2% of this crystal's gap in HSE06. The tests and other runs of ours that the methods' notes cite mostly used earlier builds of the programs."], "on r²SCAN+rVV10": ["Aligned by the mean electrostatic potential, HSE06's valence-band top lies 0.24 eV below r²SCAN+rVV10's, and its conduction-band bottom 0.18 eV above r²SCAN+rVV10's, whose gap is 0.98 eV with the supercell's settings. Unless it is said below, a deep level stays put while those edges move, so its depth changes by that edge's shift.", "With r²SCAN+rVV10, VASP also relaxed the states that are stable or nearly so in a larger supercell, of 114 atoms whose images lie 14.4 Å apart, and corrected them likewise. That changed their energies by +0.03 eV at +1. In that cell they and the perfect crystal were last relaxed with four k-points in place of one, which by itself changed their energies by up to 0.01 eV. The results include those changes, while the structures are the first cell's. Any other charge takes the change of the nearest one that was repeated. Counting from the valence-band top, the first cell alone gave (+1/0) shallow, about 0.054 eV from the conduction-band bottom by a hydrogen-like model.", "The level (+1/0) is shallow: no deeper state of its electron was found by a search that began in PBEsol, and a hydrogen-like model with a calculated band mass of 0.59 free-electron masses binds it by roughly 0.054 eV.", "At a charge of +1, it has 6 Se at 2.65 Å.", "From its element at 0 K, whatever else that would form, it costs 1.39 eV less.", "The chemical potentials rest on energies at 0 K in r²SCAN+rVV10, by our DFT code, of the elements, the host and any competing phases, each relaxed within its symmetry and searched for lower magnetic states in small cells. Those phases were picked from lists of known and predicted crystals by earlier calculations and learned potentials' estimates, so one may have been missed. Unmeasured cells that seem to be only the host with a little of the guest weren't counted.", "The potentials depend on a compound of which our lists have no measured structure. If it isn't really so stable, the defect would usually cost less."], "on HSE06": ["Our DFT code then relaxed the perfect cell and two of the defect's structures in HSE06, on the same lattice but without dispersion forces. The perfect cell's atoms moved by up to 0.02 Å, which gained 0.16 eV, and the defect's structures were given the same moves beforehand. The valence-band top and the gap of 1.41 eV are HSE06's by our DFT code for the crystal's own cell, whose atoms were relaxed likewise, but on a k-mesh and with its symmetry kept. That widened the gap by 0.02 eV.", "At each structure's end our DFT code searched for a lower electronic state, with the net spin free. The atoms were held in that search, so it can miss a state that is lower only once they have moved. For the states that count it found none more than 0.03 eV lower.", "With r²SCAN+rVV10, VASP also relaxed the states that are stable or nearly so in a larger supercell, of 114 atoms whose images lie 14.4 Å apart, and corrected them likewise. That changed their energies by +0.03 eV at +1. In that cell they and the perfect crystal were last relaxed with four k-points in place of one, which by itself changed their energies by up to 0.01 eV. HSE06 wasn't run in that cell, and its energies at those charges are given the same changes. Any other charge takes the change of the nearest one that was repeated.", "As the Fermi level rises through the gap, the defect's charge goes from +1 to 0. (+1/0) is shallow: no deeper state of its electron was found, and a hydrogen-like model with a calculated band mass of 0.59 free-electron masses binds it by roughly 0.054 eV. No negative state was found to be stable in the gap.", "Counting from the valence-band top, the study from r²SCAN+rVV10's energies, in HSE06's gap of 1.39 eV on r²SCAN's structure, has (+1/0) shallow, about 0.054 eV from the conduction-band bottom by a hydrogen-like model.", "At a charge of +1, it has 6 Se at 2.67 Å.", "In HSE06 some of the charge is in a band at a charge of 0, so that state is left out.", "The defect's own relaxation in HSE06 gained 0.00 eV at +1.", "These further numbers aren't settled. A state at a charge of 0 isn't counted, since some of the charge is in a band. If it is counted, then by HSE06's own states, at +1 and 0, (+1/0) lies 0.02 eV inside the conduction band. The energy of so spread an electron depends on the cell. At its one k-point, the perfect crystal's lowest empty level lies 0.29 eV above the conduction-band bottom, and the electron gains up to 0.12 eV by exchange with itself.", "A shallow level's depth isn't the hybrid's own, since the model takes the mass and permittivity that the study in r²SCAN used."], "on DD-RSH-CAM": ["Our DFT code then relaxed the perfect cell and two of the defect's structures in DD-RSH-CAM, on the same lattice but without dispersion forces. The perfect cell's atoms moved by up to 0.02 Å, which gained 0.14 eV, and the defect's structures were given the same moves beforehand. The valence-band top and the gap of 1.38 eV are DD-RSH-CAM's by our DFT code for the crystal's own cell, whose atoms were relaxed likewise, but on a k-mesh and with its symmetry kept. That widened the gap by 0.02 eV. DD-RSH-CAM's share of exact exchange falls from 100% at short range to 8% at long range, which is the inverse of the crystal's electronic permittivity, and is half way between at 0.4 Å. Where a band edge is made of d levels whose shell isn't full, DD-RSH-CAM's gap can be far too wide: by 1 to 3 eV in the monoxides from MnO to NiO (Liu et al., 2020, J. Phys.: Condens. Matter 32, 015502). In our tests it is 0.7 eV too wide in TiO₂, whose shell is empty, and in LiCoO₂, whose cobalt has no moment, it is 6.5 eV where HSE06 gives 4.2.", "At each structure's end our DFT code searched for a lower electronic state, with the net spin free. The atoms were held in that search, so it can miss a state that is lower only once they have moved. For the states that count it found none more than 0.03 eV lower.", "With r²SCAN+rVV10, VASP also relaxed the states that are stable or nearly so in a larger supercell, of 114 atoms whose images lie 14.4 Å apart, and corrected them likewise. That changed their energies by +0.03 eV at +1. In that cell they and the perfect crystal were last relaxed with four k-points in place of one, which by itself changed their energies by up to 0.01 eV. DD-RSH-CAM wasn't run in that cell, and its energies at those charges are given the same changes. Any other charge takes the change of the nearest one that was repeated.", "As the Fermi level rises through the gap, the defect's charge goes from +1 to 0. (+1/0) is shallow: no deeper state of its electron was found, and a hydrogen-like model with a calculated band mass of 0.59 free-electron masses binds it by roughly 0.054 eV. No negative state was found to be stable in the gap.", "Counting from the valence-band top, the study from r²SCAN+rVV10's energies, in HSE06's gap of 1.4 eV, has (+1/0) shallow, about 0.054 eV from the conduction-band bottom by a hydrogen-like model.", "At a charge of +1, it has 6 Se at 2.66 Å.", "In DD-RSH-CAM some of the charge is in a band at a charge of 0, so that state is left out.", "The defect's own relaxation in DD-RSH-CAM gained 0.00 eV at +1.", "These further numbers aren't settled. A state at a charge of 0 isn't counted, since some of the charge is in a band. If it is counted, then by DD-RSH-CAM's own states, at +1 and 0, (+1/0) lies 0.01 eV below the conduction-band bottom. The energy of so spread an electron depends on the cell. At its one k-point, the perfect crystal's lowest empty level lies 0.30 eV above the conduction-band bottom, and the electron gains up to 0.14 eV by exchange with itself.", "A shallow level's depth isn't the hybrid's own, since the model takes the mass and permittivity that the study in r²SCAN used."]}, "run_times": ["HSE06 single point, with a search for lower states, in our DFT code (54 atoms): 751 s on 8 vCPUs (Intel Xeon).", "HSE06 relaxation, with a search for lower states, in our DFT code, 3 runs (54 to 55 atoms): 509 to 9,354 s each on 8 vCPUs (Intel Xeon).", "HSE06 band edges of the host in our DFT code (6 atoms): 7 s on 16 vCPUs (AMD EPYC).", "HSE06 relaxation of the host's own cell in our DFT code (6 atoms): 10 s on 8 vCPUs (AMD EPYC).", "HSE06 band edges of the host in our DFT code (6 atoms): 25 s on 8 vCPUs (Intel Xeon).", "DD-RSH-CAM single point, with a search for lower states, in our DFT code (54 atoms): 1,008 s on 8 vCPUs (Intel Xeon).", "DD-RSH-CAM relaxation, with a search for lower states, in our DFT code, 3 runs (54 to 55 atoms): 394 to 8,781 s each on 8 vCPUs (Intel Xeon).", "DD-RSH-CAM band edges of the host in our DFT code (6 atoms): 7 s on 16 vCPUs (AMD EPYC).", "DD-RSH-CAM relaxation of the host's own cell in our DFT code (6 atoms): 13 s on 8 vCPUs (AMD EPYC).", "DD-RSH-CAM band edges of the host in our DFT code (6 atoms): 30 s on 8 vCPUs (Intel Xeon).", "HSE06 single point of a reference in our DFT code (1 atoms): 14 s on 8 vCPUs (AMD EPYC).", "r²SCAN+rVV10 single point, with a search for lower states, in our DFT code, 2 runs (54 to 55 atoms): 110 to 248 s each on 8 vCPUs (AMD EPYC, Intel Xeon).", "r²SCAN+rVV10 single point of a reference in our DFT code (1 atoms): 5 s on 8 vCPUs (Intel Xeon)."]}